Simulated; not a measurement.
{"material": "CoAl on Ge(110)", "family": "metallic compounds on silicon and germanium", "design": {"semiconductor": "Ge", "face": "(110)", "contact": "CoAl"}, "name": "CoAl on Ge(110)", "semiconductor": "Ge", "semiconductor_face": "(110)", "contact": "CoAl", "contact_structure": "CsCl type", "contact_space_group": "Pm-3m", "spin": "none, so any magnetic order is left out", "terminating_element": null, "segregated_element": null, "method": "Periodic cells of alternating semiconductor and contact, each with two interfaces and its own orientation of the contact, which takes the strain. The learned potential PET-MAD chose each cell's endings and arrangement. Our DFT code then relaxed all but the semiconductor's middle in r²SCAN (PAW, 480 eV). A barrier joins r²SCAN's Fermi level to the bulk's HSE06 band edges through the electrostatic potential in that middle, with spin–orbit coupling in the valence edge. It and the interface energy are means of the cell's two interfaces. The interface energy is against the bulk semiconductor and the strained contact, whose strain energy is the learned potential's, at the chemical potentials given, which are in the middle of any range that is left free, and against the pure element for any added atoms. That with no reservoir has each cell at the potentials that favour it least, of those that the two crystals allow. A relaxation has settled once its forces are under 0.12 eV/Å and the next step promises under 0.03 eV, or once they are under 0.35 eV/Å and two steps have gained under 0.03 eV.", "check_against_measurements": {"summary": "This method failed its comparison with measurements on such contacts. Against published barriers of 12 compound contacts on Si and Ge, half of them sputtered nitrides and most with one reading, it was 0.30 eV off (root mean square). The difference between two contacts was 0.36 eV off, which is worse than the 0.26 eV of predicting none, and had the right sign in only 7 of 18 pairs that differ by 0.2 eV or more. Three of the nitrides, including the worst miss, had an amorphous layer at the interface, which the calculation lacks, but it fails without them too. SiGe and interface energies are unchecked. So these values are this method's, and aren't known to be a real contact's.", "properties": {}}, "known_limit": "In the comparison with measurements, six of the seven contacts on Ge whose electron barriers were calculated under 0.35 eV measure 0.49 to 0.60 eV. So a low calculated electron barrier on Ge, or a high one for holes, is probably not a real contact's.", "notes": ["every interface is clean and at 0 K; the search lets the outer 3 to 4 Å of each crystal mix, which for a reactive metal can take up most or all of the contact, as that may be only 11 Å thick", "the search is short and can miss the lowest arrangement, and the barriers have no image lowering or band bending", "the k-mesh is shifted to leave out the zone's centre, so states at a band's very edge aren't sampled; a negative barrier means that the Fermi level lies in the band, and its size is rough", "VASP supplied the band edges' small steps from the k-mesh to the true extrema, and the spin–orbit shift"], "caution": "Some of these results are doubtful; see the notes after them.", "electron_barrier_eV": 0.5, "hole_barrier_eV": 0.15, "hse06_band_gap_eV": 0.65, "interface_energy_J_per_m2": 1.41, "interface_energy_with_no_reservoir_J_per_m2": 1.6, "values_are": "means over the cells", "cells_without_a_result": 0, "barrier_standard_error_eV": 0.07, "barrier_standard_error_is": "from the 0.14 eV by which such a contact's cells usually scatter", "chemical_potentials_against_the_elements_eV": {"Ge": 0.0, "Co": -0.54, "Al": -0.54}, "cells": [{"contact_face": "(110)", "contact_strains_percent": [0.5, 0.5], "area_angstrom2": 45.6, "formula": "Al28Co28Ge52", "electron_barrier_eV": 0.45, "hole_barrier_eV": 0.21, "interface_energy_J_per_m2": 1.34, "k_mesh": [4, 4, 1], "largest_force_eV_per_angstrom": 0.091, "relaxation_settled": true, "thickest_mixed_layer_angstrom": 0.3, "contact_atoms": 56, "contact_atoms_over_3.6_angstrom_from_the_semiconductors": 40, "structure_from_the_learned_potential": {"lattice_angstrom": [[4.013, 5.676, 0.0], [-4.013, 5.676, 0.0], [-3.302, -0.004, 40.058]], "species": ["Co", "Al", "Al", "Co", "Co", "Co", "Al", "Al", "Al", "Al", "Co", "Al", "Co", "Co", "Al", "Ge", "Ge", "Ge", "Ge", "Co", "Ge", "Ge", "Ge", "Ge", "Ge", "Ge", "Ge", "Ge", "Ge", "Ge", "Ge", "Ge", "Ge", "Ge", "Ge", "Ge", "Ge", "Ge", "Ge", "Ge", "Ge", "Ge", "Ge", "Ge", "Ge", "Ge", "Ge", "Ge", "Ge", "Ge", "Ge", "Ge", "Ge", "Ge", "Ge", "Ge", "Ge", "Ge", "Ge", "Ge", "Ge", "Ge", "Ge", "Ge", "Co", "Ge", "Ge", "Ge", "Ge", "Al", "Co", "Co", "Al", "Co", "Al", "Al", "Al", "Al", "Co", "Co", "Co", "Al", "Al", "Co", "Al", "Al", "Al", "Al", "Co", "Co", "Co", "Co", "Al", "Al", "Al", "Al", "Co", "Co", "Co", "Co", "Al", "Al", "Al", "Al", "Co", "Co", "Co", "Co"], "cartesian_positions_angstrom": [[-0.395, 3.839, -16.086], [1.642, 8.098, -16.067], [-2.371, 5.268, -16.063], [-0.333, 9.512, -16.055], [-0.363, 1.016, -16.042], [-0.367, 6.69, -16.029], [1.639, 5.23, -16.003], [1.646, 2.455, -15.988], [3.619, 5.266, -14.101], [-0.347, 5.291, -14.092], [1.658, 6.745, -14.055], [-0.289, 2.459, -14.062], [-2.395, 3.83, -14.052], [-2.389, 6.608, -14.007], [-0.415, 8.108, -13.997], [1.62, 5.056, -12.426], [1.556, 2.501, -12.194], [1.91, 8.047, -12.157], [-2.549, 5.164, -12.117], [-0.474, 4.06, -12.09], [-0.158, 5.482, -10.188], [-3.945, 5.696, -10.068], [1.898, 6.926, -9.998], [-1.983, 7.208, -9.952], [0.048, 9.938, -8.052], [-0.036, 4.25, -8.046], [2.009, 8.459, -8.05], [2.018, 2.916, -7.978], [-2.007, 7.095, -6.02], [2.007, 7.095, -6.02], [-4.013, 5.676, -6.02], [0.0, 5.676, -6.02], [0.0, 9.932, -4.013], [0.0, 4.257, -4.013], [-2.007, 8.514, -4.013], [-2.007, 2.838, -4.013], [-2.007, 7.095, -2.007], [2.007, 7.095, -2.007], [-4.013, 5.676, -2.007], [0.0, 5.676, -2.007], [0.0, 9.932, 0.0], [0.0, 4.257, 0.0], [-2.007, 8.514, 0.0], [-2.007, 2.838, 0.0], [-2.007, 7.095, 2.007], [2.007, 7.095, 2.007], [-4.013, 5.676, 2.007], [0.0, 5.676, 2.007], [0.0, 9.932, 4.013], [0.0, 4.257, 4.013], [-2.007, 8.514, 4.013], [-2.007, 2.838, 4.013], [-2.007, 7.095, 6.02], [2.007, 7.095, 6.02], [-4.013, 5.676, 6.02], [0.0, 5.676, 6.02], [-2.021, 2.913, 7.98], [-2.011, 8.459, 8.052], [0.033, 4.249, 8.046], [-0.049, 9.936, 8.051], [1.976, 7.204, 9.953], [-1.903, 6.923, 9.999], [3.939, 5.694, 10.069], [0.151, 5.477, 10.189], [0.456, 4.056, 12.091], [2.535, 5.157, 12.118], [-1.923, 8.041, 12.157], [-1.573, 2.498, 12.198], [-1.632, 5.053, 12.43], [0.402, 8.103, 13.999], [2.373, 6.604, 14.009], [2.381, 3.825, 14.051], [0.275, 2.453, 14.063], [-1.673, 6.74, 14.056], [0.333, 5.287, 14.095], [-3.632, 5.264, 14.101], [-1.662, 2.453, 15.988], [-1.655, 5.226, 16.004], [0.353, 6.687, 16.03], [0.347, 1.012, 16.043], [0.317, 9.508, 16.054], [2.354, 5.265, 16.063], [-1.659, 8.094, 16.068], [0.381, 3.836, 16.089], [0.346, 2.421, 18.044], [0.348, 5.266, 18.038], [0.348, 8.098, 18.037], [-3.667, 5.262, 18.033], [-1.661, 3.841, 18.02], [-1.658, 6.674, 18.044], [2.356, 3.842, 18.064], [2.355, 6.688, 18.041], [-1.66, 2.43, 20.03], [-1.66, 5.254, 20.03], [-1.66, 8.097, 20.03], [2.354, 5.266, 20.029], [0.352, 9.519, 20.029], [0.348, 1.004, 20.03], [0.343, 3.843, 20.031], [0.347, 6.679, 20.03], [0.348, 8.096, 22.015], [-3.667, 5.266, 22.021], [0.346, 2.422, 22.022], [0.348, 5.262, 22.025], [2.353, 3.842, 21.995], [2.354, 6.687, 22.019], [-1.657, 3.841, 22.041], [-1.66, 6.675, 22.017]]}, "structure_relaxed_in_r2scan": {"lattice_angstrom": [[4.013, 5.676, 0.0], [-4.013, 5.676, 0.0], [-3.255, 0.003, 40.035]], "species": ["Co", "Al", "Al", "Co", "Co", "Co", "Al", "Al", "Al", "Al", "Co", "Al", "Co", "Co", "Al", "Ge", "Ge", "Ge", "Ge", "Co", "Ge", "Ge", "Ge", "Ge", "Ge", "Ge", "Ge", "Ge", "Ge", "Ge", "Ge", "Ge", "Ge", "Ge", "Ge", "Ge", "Ge", "Ge", "Ge", "Ge", "Ge", "Ge", "Ge", "Ge", "Ge", "Ge", "Ge", "Ge", "Ge", "Ge", "Ge", "Ge", "Ge", "Ge", "Ge", "Ge", "Ge", "Ge", "Ge", "Ge", "Ge", "Ge", "Ge", "Ge", "Co", "Ge", "Ge", "Ge", "Ge", "Al", "Co", "Co", "Al", "Co", "Al", "Al", "Al", "Al", "Co", "Co", "Co", "Al", "Al", "Co", "Al", "Al", "Al", "Al", "Co", "Co", "Co", "Co", "Al", "Al", "Al", "Al", "Co", "Co", "Co", "Co", "Al", "Al", "Al", "Al", "Co", "Co", "Co", "Co"], "cartesian_positions_angstrom": [[-0.429, 3.824, -16.071], [1.606, 8.09, -16.049], [-2.406, 5.254, -16.039], [-0.374, 9.497, -16.033], [-0.4, 1.008, -16.034], [-0.401, 6.672, -16.02], [1.603, 5.217, -15.981], [1.614, 2.438, -15.973], [3.59, 5.256, -14.092], [-0.383, 5.267, -14.078], [1.621, 6.743, -14.034], [-0.314, 2.457, -14.06], [-2.422, 3.808, -14.036], [-2.421, 6.592, -13.977], [-0.451, 8.1, -14.0], [1.604, 5.044, -12.377], [1.537, 2.507, -12.186], [1.903, 8.031, -12.155], [-2.577, 5.147, -12.103], [-0.503, 4.062, -12.049], [-0.136, 5.53, -10.174], [-3.865, 5.716, -10.028], [1.966, 6.919, -9.991], [-1.943, 7.252, -9.932], [0.077, 9.943, -8.028], [-0.012, 4.261, -8.045], [2.032, 8.462, -8.034], [2.046, 2.94, -7.954], [-2.007, 7.095, -6.02], [2.007, 7.095, -6.02], [-4.013, 5.676, -6.02], [0.0, 5.676, -6.02], [0.0, 9.932, -4.013], [0.0, 4.257, -4.013], [-2.007, 8.514, -4.013], [-2.007, 2.838, -4.013], [-2.007, 7.095, -2.007], [2.007, 7.095, -2.007], [-4.013, 5.676, -2.007], [0.0, 5.676, -2.007], [0.0, 9.932, 0.0], [0.0, 4.257, 0.0], [-2.007, 8.514, 0.0], [-2.007, 2.838, 0.0], [-2.007, 7.095, 2.007], [2.007, 7.095, 2.007], [-4.013, 5.676, 2.007], [0.0, 5.676, 2.007], [0.0, 9.932, 4.013], [0.0, 4.257, 4.013], [-2.007, 8.514, 4.013], [-2.007, 2.838, 4.013], [-2.007, 7.095, 6.02], [2.007, 7.095, 6.02], [-4.013, 5.676, 6.02], [0.0, 5.676, 6.02], [-2.051, 2.938, 7.955], [-2.038, 8.462, 8.035], [0.006, 4.261, 8.046], [-0.082, 9.943, 8.03], [1.932, 7.249, 9.933], [-1.978, 6.918, 9.993], [3.854, 5.713, 10.034], [0.123, 5.529, 10.176], [0.48, 4.062, 12.054], [2.555, 5.144, 12.107], [-1.928, 8.028, 12.16], [-1.559, 2.505, 12.189], [-1.627, 5.041, 12.384], [0.425, 8.1, 14.006], [2.395, 6.592, 13.982], [2.396, 3.807, 14.042], [0.288, 2.456, 14.067], [-1.647, 6.741, 14.04], [0.357, 5.266, 14.085], [-3.616, 5.255, 14.099], [-1.644, 2.438, 15.98], [-1.633, 5.218, 15.989], [0.371, 6.672, 16.027], [0.369, 1.008, 16.042], [0.344, 9.497, 16.041], [2.375, 5.254, 16.046], [-1.637, 8.09, 16.056], [0.399, 3.825, 16.079], [0.365, 2.417, 18.034], [0.367, 5.258, 18.024], [0.363, 8.091, 18.022], [-3.652, 5.252, 18.018], [-1.645, 3.835, 18.014], [-1.643, 6.662, 18.03], [2.372, 3.836, 18.062], [2.373, 6.684, 18.029], [-1.647, 2.422, 20.022], [-1.647, 5.249, 20.022], [-1.647, 8.087, 20.022], [2.367, 5.264, 20.022], [0.368, 9.514, 20.02], [0.361, 0.999, 20.022], [0.352, 3.839, 20.024], [0.359, 6.675, 20.022], [0.357, 8.094, 22.01], [-3.659, 5.259, 22.019], [0.359, 2.417, 22.022], [0.36, 5.253, 22.026], [2.363, 3.838, 21.982], [2.362, 6.685, 22.015], [-1.646, 3.837, 22.03], [-1.648, 6.664, 22.014]]}}, {"contact_face": "(110)", "contact_strains_percent": [0.5, 0.5], "area_angstrom2": 68.3, "formula": "Al42Co43Ge78", "electron_barrier_eV": 0.39, "hole_barrier_eV": 0.26, "interface_energy_J_per_m2": 1.46, "rough_electron_barriers_at_the_semiconductors_upper_and_lower_faces_from_the_field_in_its_middle_eV": [0.45, 0.34], "k_mesh": [4, 4, 1], "largest_force_eV_per_angstrom": 0.097, "relaxation_settled": true, "thickest_mixed_layer_angstrom": 0.2, "contact_atoms": 85, "contact_atoms_over_3.6_angstrom_from_the_semiconductors": 60, "structure_from_the_learned_potential": {"lattice_angstrom": [[4.013, 5.676, 0.0], [-8.027, 5.676, 0.0], [-1.615, 1.999, 39.658]], "species": ["Al", "Al", "Al", "Co", "Al", "Co", "Al", "Al", "Co", "Co", "Co", "Co", "Al", "Co", "Al", "Al", "Al", "Co", "Co", "Al", "Co", "Al", "Co", "Co", "Ge", "Ge", "Ge", "Co", "Ge", "Ge", "Ge", "Ge", "Ge", "Ge", "Ge", "Ge", "Ge", "Ge", "Ge", "Ge", "Ge", "Ge", "Ge", "Ge", "Ge", "Ge", "Ge", "Ge", "Ge", "Ge", "Ge", "Ge", "Ge", "Ge", "Ge", "Ge", "Ge", "Ge", "Ge", "Ge", "Ge", "Ge", "Ge", "Ge", "Ge", "Ge", "Ge", "Ge", "Ge", "Ge", "Ge", "Ge", "Ge", "Ge", "Ge", "Ge", "Ge", "Ge", "Ge", "Ge", "Ge", "Ge", "Ge", "Ge", "Ge", "Ge", "Ge", "Ge", "Ge", "Ge", "Ge", "Ge", "Ge", "Ge", "Ge", "Ge", "Ge", "Ge", "Ge", "Ge", "Ge", "Ge", "Ge", "Co", "Co", "Co", "Al", "Al", "Co", "Al", "Co", "Al", "Co", "Al", "Al", "Co", "Al", "Co", "Al", "Co", "Al", "Co", "Al", "Al", "Co", "Al", "Co", "Al", "Al", "Al", "Al", "Al", "Al", "Co", "Co", "Co", "Co", "Co", "Co", "Al", "Al", "Al", "Al", "Al", "Al", "Co", "Co", "Co", "Co", "Co", "Co", "Al", "Al", "Al", "Al", "Al", "Al", "Co", "Co", "Co", "Co", "Co", "Co"], "cartesian_positions_angstrom": [[-1.487, 5.095, -15.81], [1.198, 6.038, -15.82], [-0.134, 1.304, -15.814], [-2.152, 2.724, -15.81], [-4.168, 4.132, -15.781], [-0.815, 7.451, -15.795], [-2.821, 8.861, -15.774], [-5.497, 7.919, -15.779], [0.53, 3.678, -15.8], [3.203, 4.609, -15.791], [-3.499, 6.5, -15.77], [-6.158, 5.552, -15.77], [-0.811, 3.211, -13.863], [2.563, 6.51, -13.831], [0.585, 7.908, -13.804], [-2.184, 6.967, -13.785], [-3.481, 10.758, -13.807], [-2.825, 4.604, -13.797], [-0.131, 5.577, -13.801], [1.851, 4.151, -13.826], [-4.171, 8.394, -13.731], [-4.834, 6.019, -13.728], [1.172, 1.76, -13.736], [-1.488, 9.309, -13.689], [-1.504, 5.065, -11.91], [1.325, 5.822, -11.896], [-5.619, 8.205, -11.88], [-0.702, 7.333, -11.809], [-0.304, 1.384, -11.832], [-4.023, 3.959, -11.815], [-2.863, 8.905, -11.742], [-0.868, 3.317, -10.206], [-3.513, 10.95, -10.285], [-2.093, 7.216, -9.945], [-5.791, 6.961, -9.804], [-3.869, 5.533, -9.883], [0.472, 6.576, -9.695], [0.235, 4.52, -8.307], [-2.276, 2.485, -8.312], [-4.001, 10.002, -8.051], [2.068, 2.891, -7.982], [-2.045, 8.579, -7.931], [-3.982, 4.168, -7.918], [-2.007, 7.095, -6.02], [-6.02, 7.095, -6.02], [2.007, 7.095, -6.02], [-4.013, 5.676, -6.02], [-8.027, 5.676, -6.02], [0.0, 5.676, -6.02], [-4.013, 4.257, -4.013], [-4.013, 9.932, -4.013], [0.0, 4.257, -4.013], [-2.007, 8.514, -4.013], [-6.02, 8.514, -4.013], [-2.007, 2.838, -4.013], [-2.007, 7.095, -2.007], [-6.02, 7.095, -2.007], [2.007, 7.095, -2.007], [-4.013, 5.676, -2.007], [-8.027, 5.676, -2.007], [0.0, 5.676, -2.007], [-4.013, 4.257, 0.0], [-4.013, 9.932, 0.0], [0.0, 4.257, 0.0], [-2.007, 8.514, 0.0], [-6.02, 8.514, 0.0], [-2.007, 2.838, 0.0], [-2.007, 7.095, 2.007], [-6.02, 7.095, 2.007], [2.007, 7.095, 2.007], [-4.013, 5.676, 2.007], [-8.027, 5.676, 2.007], [0.0, 5.676, 2.007], [-4.013, 4.257, 4.013], [-4.013, 9.932, 4.013], [0.0, 4.257, 4.013], [-2.007, 8.514, 4.013], [-6.02, 8.514, 4.013], [-2.007, 2.838, 4.013], [-2.007, 7.095, 6.02], [-6.02, 7.095, 6.02], [2.007, 7.095, 6.02], [-4.013, 5.676, 6.02], [-8.027, 5.676, 6.02], [0.0, 5.676, 6.02], [-2.002, 2.904, 7.942], [0.036, 4.293, 8.016], [-3.988, 9.951, 8.022], [-2.036, 8.435, 8.082], [-5.989, 8.531, 8.059], [-4.054, 4.22, 8.089], [-0.082, 0.205, 9.874], [-2.042, 1.587, 9.968], [-2.092, 6.846, 10.015], [0.124, 5.66, 10.085], [-6.429, 7.639, 10.327], [-3.694, 4.8, 10.5], [0.897, 4.014, 11.813], [-1.935, 3.309, 11.831], [-5.436, 6.03, 11.929], [-0.573, 8.143, 11.928], [-4.218, 10.347, 11.971], [-3.32, 7.793, 11.992], [-0.462, 3.74, 13.766], [2.229, 4.702, 13.782], [-7.058, 5.684, 13.827], [-1.092, 1.373, 13.842], [0.226, 6.123, 13.841], [-3.113, 2.805, 13.852], [-2.437, 5.218, 13.88], [-1.767, 7.576, 13.899], [1.59, 2.34, 13.921], [-4.384, 6.654, 13.913], [-5.092, 4.256, 13.973], [-3.75, 9.016, 14.11], [1.578, 6.6, 15.862], [0.904, 4.246, 15.857], [0.24, 1.879, 15.877], [-1.761, 3.294, 15.865], [-1.089, 5.66, 15.878], [3.584, 5.212, 15.889], [-3.754, 4.726, 15.911], [-5.767, 6.148, 15.91], [-0.416, 8.026, 15.904], [-5.119, 8.511, 15.934], [-3.085, 7.087, 15.937], [-2.409, 9.47, 15.959], [-2.42, 5.194, 17.889], [1.573, 2.356, 17.895], [-5.092, 4.255, 17.909], [0.25, 6.136, 17.875], [-1.095, 1.407, 17.875], [-3.77, 8.984, 17.91], [-3.091, 2.828, 17.887], [-7.112, 5.671, 17.901], [-1.752, 7.562, 17.907], [-0.423, 3.773, 17.876], [2.248, 4.72, 17.887], [-4.435, 6.617, 17.91], [-1.754, 3.302, 19.874], [-5.778, 6.142, 19.889], [-0.416, 8.032, 19.88], [0.916, 4.248, 19.878], [3.587, 5.195, 19.884], [-3.097, 7.087, 19.887], [1.587, 6.613, 19.876], [-2.429, 9.453, 19.891], [-1.087, 5.668, 19.878], [0.245, 1.884, 19.884], [-5.107, 8.506, 19.89], [-3.762, 4.723, 19.885], [-1.088, 1.407, 21.878], [-5.106, 4.25, 21.872], [0.253, 6.14, 21.868], [1.583, 2.355, 21.884], [-3.772, 8.979, 21.882], [-2.425, 5.197, 21.868], [2.252, 4.719, 21.878], [-1.758, 7.561, 21.863], [-0.417, 3.776, 21.87], [-7.114, 5.668, 21.881], [-4.439, 6.614, 21.872], [-3.092, 2.831, 21.86]]}, "structure_relaxed_in_r2scan": {"lattice_angstrom": [[4.013, 5.676, 0.0], [-8.027, 5.676, 0.0], [-1.614, 2.002, 39.616]], "species": ["Al", "Al", "Al", "Co", "Al", "Co", "Al", "Al", "Co", "Co", "Co", "Co", "Al", "Co", "Al", "Al", "Al", "Co", "Co", "Al", "Co", "Al", "Co", "Co", "Ge", "Ge", "Ge", "Co", "Ge", "Ge", "Ge", "Ge", "Ge", "Ge", "Ge", "Ge", "Ge", "Ge", "Ge", "Ge", "Ge", "Ge", "Ge", "Ge", "Ge", "Ge", "Ge", "Ge", "Ge", "Ge", "Ge", "Ge", "Ge", "Ge", "Ge", "Ge", "Ge", "Ge", "Ge", "Ge", "Ge", "Ge", "Ge", "Ge", "Ge", "Ge", "Ge", "Ge", "Ge", "Ge", "Ge", "Ge", "Ge", "Ge", "Ge", "Ge", "Ge", "Ge", "Ge", "Ge", "Ge", "Ge", "Ge", "Ge", "Ge", "Ge", "Ge", "Ge", "Ge", "Ge", "Ge", "Ge", "Ge", "Ge", "Ge", "Ge", "Ge", "Ge", "Ge", "Ge", "Ge", "Ge", "Ge", "Co", "Co", "Co", "Al", "Al", "Co", "Al", "Co", "Al", "Co", "Al", "Al", "Co", "Al", "Co", "Al", "Co", "Al", "Co", "Al", "Al", "Co", "Al", "Co", "Al", "Al", "Al", "Al", "Al", "Al", "Co", "Co", "Co", "Co", "Co", "Co", "Al", "Al", "Al", "Al", "Al", "Al", "Co", "Co", "Co", "Co", "Co", "Co", "Al", "Al", "Al", "Al", "Al", "Al", "Co", "Co", "Co", "Co", "Co", "Co"], "cartesian_positions_angstrom": [[-1.485, 5.098, -15.771], [1.203, 6.044, -15.787], [-0.126, 1.307, -15.774], [-2.151, 2.724, -15.782], [-4.167, 4.132, -15.739], [-0.813, 7.453, -15.762], [-2.816, 8.862, -15.734], [-5.488, 7.92, -15.742], [0.531, 3.682, -15.785], [3.214, 4.614, -15.778], [-3.492, 6.5, -15.741], [-6.153, 5.56, -15.747], [-0.805, 3.203, -13.841], [2.566, 6.511, -13.803], [0.577, 7.896, -13.764], [-2.162, 6.966, -13.736], [-3.47, 10.761, -13.778], [-2.818, 4.599, -13.766], [-0.118, 5.561, -13.774], [1.865, 4.15, -13.846], [-4.157, 8.391, -13.701], [-4.828, 6.027, -13.698], [1.178, 1.759, -13.707], [-1.496, 9.317, -13.657], [-1.479, 5.042, -11.887], [1.385, 5.716, -11.851], [-5.656, 8.371, -11.833], [-0.645, 7.271, -11.736], [-0.3, 1.367, -11.805], [-4.013, 3.921, -11.789], [-2.872, 8.901, -11.717], [-0.904, 3.303, -10.141], [-3.494, 10.947, -10.267], [-2.136, 7.236, -9.951], [-5.799, 6.984, -9.812], [-3.9, 5.54, -9.884], [0.475, 6.584, -9.693], [0.28, 4.536, -8.333], [-2.339, 2.481, -8.299], [-4.008, 9.994, -8.043], [2.073, 2.881, -7.978], [-2.05, 8.578, -7.924], [-4.005, 4.189, -7.916], [-2.007, 7.095, -6.02], [-6.02, 7.095, -6.02], [2.007, 7.095, -6.02], [-4.013, 5.676, -6.02], [-8.027, 5.676, -6.02], [0.0, 5.676, -6.02], [-4.013, 4.257, -4.013], [-4.013, 9.932, -4.013], [0.0, 4.257, -4.013], [-2.007, 8.514, -4.013], [-6.02, 8.514, -4.013], [-2.007, 2.838, -4.013], [-2.007, 7.095, -2.007], [-6.02, 7.095, -2.007], [2.007, 7.095, -2.007], [-4.013, 5.676, -2.007], [-8.027, 5.676, -2.007], [0.0, 5.676, -2.007], [-4.013, 4.257, 0.0], [-4.013, 9.932, 0.0], [0.0, 4.257, 0.0], [-2.007, 8.514, 0.0], [-6.02, 8.514, 0.0], [-2.007, 2.838, 0.0], [-2.007, 7.095, 2.007], [-6.02, 7.095, 2.007], [2.007, 7.095, 2.007], [-4.013, 5.676, 2.007], [-8.027, 5.676, 2.007], [0.0, 5.676, 2.007], [-4.013, 4.257, 4.013], [-4.013, 9.932, 4.013], [0.0, 4.257, 4.013], [-2.007, 8.514, 4.013], [-6.02, 8.514, 4.013], [-2.007, 2.838, 4.013], [-2.007, 7.095, 6.02], [-6.02, 7.095, 6.02], [2.007, 7.095, 6.02], [-4.013, 5.676, 6.02], [-8.027, 5.676, 6.02], [0.0, 5.676, 6.02], [-2.0, 2.905, 7.938], [0.036, 4.286, 8.003], [-3.989, 9.945, 8.016], [-2.046, 8.415, 8.084], [-5.99, 8.526, 8.061], [-4.068, 4.199, 8.078], [-0.105, 0.2, 9.87], [-2.057, 1.596, 9.966], [-2.172, 6.775, 9.996], [0.089, 5.676, 10.062], [-6.47, 7.656, 10.337], [-3.738, 4.759, 10.488], [0.876, 4.055, 11.81], [-1.95, 3.323, 11.842], [-5.425, 6.072, 11.926], [-0.549, 8.135, 11.932], [-4.207, 10.346, 11.98], [-3.281, 7.794, 11.977], [-0.472, 3.748, 13.762], [2.23, 4.71, 13.768], [-7.034, 5.693, 13.813], [-1.083, 1.373, 13.828], [0.235, 6.133, 13.842], [-3.107, 2.812, 13.864], [-2.432, 5.223, 13.874], [-1.749, 7.588, 13.898], [1.598, 2.349, 13.904], [-4.369, 6.66, 13.913], [-5.078, 4.263, 13.971], [-3.745, 9.02, 14.092], [1.587, 6.603, 15.855], [0.91, 4.25, 15.838], [0.247, 1.883, 15.864], [-1.751, 3.298, 15.849], [-1.084, 5.668, 15.873], [3.591, 5.215, 15.869], [-3.741, 4.735, 15.907], [-5.759, 6.154, 15.892], [-0.407, 8.032, 15.89], [-5.114, 8.516, 15.923], [-3.078, 7.096, 15.922], [-2.402, 9.475, 15.948], [-2.413, 5.199, 17.881], [1.579, 2.362, 17.883], [-5.087, 4.26, 17.899], [0.258, 6.141, 17.865], [-1.089, 1.412, 17.863], [-3.765, 8.989, 17.898], [-3.085, 2.834, 17.869], [-7.107, 5.676, 17.884], [-1.745, 7.567, 17.89], [-0.418, 3.777, 17.858], [2.254, 4.725, 17.867], [-4.429, 6.622, 17.893], [-1.749, 3.308, 19.862], [-5.772, 6.147, 19.879], [-0.41, 8.037, 19.868], [0.922, 4.254, 19.864], [3.592, 5.2, 19.873], [-3.093, 7.092, 19.876], [1.594, 6.62, 19.862], [-2.425, 9.456, 19.88], [-1.081, 5.674, 19.863], [0.25, 1.89, 19.871], [-5.103, 8.51, 19.879], [-3.758, 4.727, 19.872], [-1.08, 1.414, 21.864], [-5.104, 4.253, 21.862], [0.26, 6.146, 21.851], [1.59, 2.362, 21.874], [-3.768, 8.983, 21.873], [-2.422, 5.201, 21.854], [2.258, 4.724, 21.87], [-1.754, 7.563, 21.854], [-0.412, 3.784, 21.859], [-7.11, 5.674, 21.872], [-4.435, 6.616, 21.866], [-3.085, 2.836, 21.851]]}}, {"contact_face": "(100)", "contact_strains_percent": [0.5, -5.3], "area_angstrom2": 45.6, "formula": "Al26Co30Ge53", "electron_barrier_eV": 0.56, "hole_barrier_eV": 0.1, "interface_energy_J_per_m2": 1.42, "k_mesh": [6, 4, 1], "largest_force_eV_per_angstrom": 0.063, "relaxation_settled": true, "thickest_mixed_layer_angstrom": 0.1, "contact_atoms": 56, "contact_atoms_over_3.6_angstrom_from_the_semiconductors": 33, "structure_from_the_learned_potential": {"lattice_angstrom": [[0.0, 5.676, 0.0], [-8.027, 0.0, 0.0], [2.373, 2.768, 39.286]], "species": ["Co", "Co", "Co", "Co", "Co", "Co", "Al", "Al", "Al", "Al", "Al", "Al", "Co", "Co", "Co", "Co", "Co", "Co", "Ge", "Ge", "Ge", "Ge", "Al", "Ge", "Ge", "Ge", "Ge", "Ge", "Ge", "Ge", "Ge", "Ge", "Ge", "Ge", "Ge", "Ge", "Ge", "Ge", "Ge", "Ge", "Ge", "Ge", "Ge", "Ge", "Ge", "Ge", "Ge", "Ge", "Ge", "Ge", "Ge", "Ge", "Ge", "Ge", "Ge", "Ge", "Ge", "Ge", "Ge", "Ge", "Ge", "Ge", "Ge", "Ge", "Ge", "Ge", "Ge", "Ge", "Ge", "Al", "Ge", "Ge", "Ge", "Co", "Co", "Co", "Co", "Co", "Co", "Al", "Al", "Al", "Al", "Al", "Al", "Co", "Co", "Co", "Co", "Co", "Co", "Al", "Al", "Al", "Al", "Al", "Al", "Co", "Co", "Co", "Co", "Co", "Co", "Al", "Al", "Al", "Al", "Al", "Al"], "cartesian_positions_angstrom": [[-0.751, 0.759, -16.752], [-3.426, 0.76, -16.75], [-0.752, 3.604, -16.748], [-3.425, 3.602, -16.746], [-6.1, 3.599, -16.738], [-6.1, 0.766, -16.738], [-2.089, 2.179, -15.335], [-4.756, 5.018, -15.311], [-7.448, 5.019, -15.308], [-7.435, 2.185, -15.296], [-4.768, 2.184, -15.272], [-2.088, 5.019, -15.257], [-3.43, 0.778, -13.847], [-0.744, 0.792, -13.841], [-3.417, 3.574, -13.819], [-0.759, 3.575, -13.812], [-6.106, 0.718, -13.781], [-6.105, 3.649, -13.763], [-2.117, 2.169, -12.409], [-7.41, 2.194, -12.413], [-4.568, 5.0, -12.395], [-7.624, 5.013, -12.39], [-4.784, 2.181, -12.364], [-2.01, 1.336, -10.078], [-5.983, 1.63, -10.053], [-4.096, 5.653, -10.019], [-7.916, 5.707, -10.017], [-2.001, 2.812, -8.078], [0.003, 4.259, -8.038], [-4.007, 4.244, -8.02], [-6.017, 2.884, -7.984], [-6.02, 1.419, -6.02], [-2.007, 1.419, -6.02], [-4.013, 0.0, -6.02], [0.0, 0.0, -6.02], [-4.013, 4.257, -4.013], [0.0, 4.257, -4.013], [-2.007, 2.838, -4.013], [-6.02, 2.838, -4.013], [-2.007, 1.419, -2.007], [-6.02, 1.419, -2.007], [0.0, 0.0, -2.007], [-4.013, 0.0, -2.007], [0.0, 4.257, 0.0], [-4.013, 4.257, 0.0], [-6.02, 2.838, 0.0], [-2.007, 2.838, 0.0], [-6.02, 1.419, 2.007], [-2.007, 1.419, 2.007], [-4.013, 0.0, 2.007], [0.0, 0.0, 2.007], [-4.013, 4.257, 4.013], [0.0, 4.257, 4.013], [-2.007, 2.838, 4.013], [-6.02, 2.838, 4.013], [-2.007, 1.419, 6.02], [-6.02, 1.419, 6.02], [0.0, 0.0, 6.02], [-4.013, 0.0, 6.02], [-4.011, 4.223, 8.009], [-6.018, 2.86, 8.0], [0.006, 4.264, 8.05], [-2.002, 2.832, 8.053], [-7.94, 0.076, 10.022], [-4.082, 5.555, 10.047], [-2.055, 1.366, 10.042], [-5.943, 1.567, 10.045], [-2.39, 4.912, 12.362], [-7.756, 4.948, 12.389], [-5.094, 2.131, 12.405], [-2.414, 2.114, 12.409], [-7.714, 2.138, 12.426], [-5.05, 4.938, 12.421], [-1.055, 3.528, 13.86], [-1.056, 0.696, 13.848], [-3.724, 0.682, 13.844], [-3.726, 3.533, 13.854], [-6.413, 0.677, 13.858], [-6.414, 3.555, 13.868], [-5.069, 2.11, 15.343], [-2.39, 4.953, 15.363], [-7.742, 2.11, 15.365], [-2.391, 2.108, 15.37], [-7.748, 4.955, 15.376], [-5.064, 4.954, 15.375], [-3.729, 3.528, 16.797], [-6.404, 3.53, 16.8], [-3.729, 0.695, 16.801], [-1.054, 3.531, 16.803], [-6.403, 0.697, 16.803], [-1.054, 0.695, 16.808], [-5.067, 4.95, 18.238], [-2.392, 4.95, 18.238], [-7.742, 4.95, 18.239], [-5.066, 2.113, 18.237], [-2.392, 2.113, 18.24], [-7.742, 2.114, 18.24], [-3.729, 3.532, 19.674], [-1.054, 3.531, 19.673], [-6.403, 3.531, 19.673], [-3.729, 0.692, 19.674], [-1.054, 0.693, 19.674], [-6.403, 0.694, 19.673], [-5.067, 4.95, 21.111], [-2.392, 4.95, 21.113], [-7.742, 4.95, 21.105], [-5.065, 2.112, 21.109], [-2.392, 2.112, 21.108], [-7.743, 2.112, 21.109]]}, "structure_relaxed_in_r2scan": {"lattice_angstrom": [[0.0, 5.676, 0.0], [-8.027, 0.0, 0.0], [2.413, 2.737, 39.274]], "species": ["Co", "Co", "Co", "Co", "Co", "Co", "Al", "Al", "Al", "Al", "Al", "Al", "Co", "Co", "Co", "Co", "Co", "Co", "Ge", "Ge", "Ge", "Ge", "Al", "Ge", "Ge", "Ge", "Ge", "Ge", "Ge", "Ge", "Ge", "Ge", "Ge", "Ge", "Ge", "Ge", "Ge", "Ge", "Ge", "Ge", "Ge", "Ge", "Ge", "Ge", "Ge", "Ge", "Ge", "Ge", "Ge", "Ge", "Ge", "Ge", "Ge", "Ge", "Ge", "Ge", "Ge", "Ge", "Ge", "Ge", "Ge", "Ge", "Ge", "Ge", "Ge", "Ge", "Ge", "Ge", "Ge", "Al", "Ge", "Ge", "Ge", "Co", "Co", "Co", "Co", "Co", "Co", "Al", "Al", "Al", "Al", "Al", "Al", "Co", "Co", "Co", "Co", "Co", "Co", "Al", "Al", "Al", "Al", "Al", "Al", "Co", "Co", "Co", "Co", "Co", "Co", "Al", "Al", "Al", "Al", "Al", "Al"], "cartesian_positions_angstrom": [[-0.791, 0.794, -16.747], [-3.472, 0.793, -16.738], [-0.794, 3.637, -16.744], [-3.471, 3.635, -16.732], [-6.144, 3.631, -16.724], [-6.145, 0.8, -16.728], [-2.13, 2.21, -15.33], [-4.797, 5.053, -15.298], [-7.497, 5.054, -15.301], [-7.484, 2.221, -15.278], [-4.812, 2.216, -15.263], [-2.131, 5.057, -15.26], [-3.476, 0.821, -13.834], [-0.792, 0.833, -13.841], [-3.463, 3.596, -13.812], [-0.815, 3.616, -13.828], [-6.152, 0.746, -13.782], [-6.144, 3.704, -13.766], [-2.152, 2.201, -12.403], [-7.489, 2.262, -12.369], [-4.586, 5.034, -12.381], [-7.672, 5.045, -12.398], [-4.846, 2.228, -12.346], [-1.997, 1.331, -10.07], [-5.867, 1.615, -10.041], [-4.066, 5.608, -9.975], [-7.863, 5.75, -10.02], [-1.967, 2.796, -8.072], [0.029, 4.261, -8.05], [-3.969, 4.207, -7.991], [-5.992, 2.869, -7.977], [-6.02, 1.419, -6.02], [-2.007, 1.419, -6.02], [-4.013, 0.0, -6.02], [0.0, 0.0, -6.02], [-4.013, 4.257, -4.013], [0.0, 4.257, -4.013], [-2.007, 2.838, -4.013], [-6.02, 2.838, -4.013], [-2.007, 1.419, -2.007], [-6.02, 1.419, -2.007], [0.0, 0.0, -2.007], [-4.013, 0.0, -2.007], [0.0, 4.257, 0.0], [-4.013, 4.257, 0.0], [-6.02, 2.838, 0.0], [-2.007, 2.838, 0.0], [-6.02, 1.419, 2.007], [-2.007, 1.419, 2.007], [-4.013, 0.0, 2.007], [0.0, 0.0, 2.007], [-4.013, 4.257, 4.013], [0.0, 4.257, 4.013], [-2.007, 2.838, 4.013], [-6.02, 2.838, 4.013], [-2.007, 1.419, 6.02], [-6.02, 1.419, 6.02], [0.0, 0.0, 6.02], [-4.013, 0.0, 6.02], [-3.999, 4.2, 7.978], [-6.024, 2.868, 7.977], [0.007, 4.282, 8.062], [-1.988, 2.828, 8.054], [-7.931, 0.112, 10.032], [-4.13, 5.569, 9.977], [-2.092, 1.342, 10.031], [-5.904, 1.586, 10.02], [-2.372, 4.888, 12.334], [-7.751, 4.956, 12.401], [-5.117, 2.139, 12.389], [-2.406, 2.109, 12.419], [-7.747, 2.165, 12.39], [-5.031, 4.945, 12.384], [-1.06, 3.536, 13.889], [-1.062, 0.69, 13.876], [-3.728, 0.684, 13.854], [-3.736, 3.529, 13.851], [-6.415, 0.672, 13.862], [-6.413, 3.573, 13.864], [-5.076, 2.112, 15.333], [-2.394, 4.952, 15.357], [-7.745, 2.114, 15.348], [-2.392, 2.112, 15.364], [-7.751, 4.955, 15.374], [-5.069, 4.956, 15.365], [-3.734, 3.53, 16.786], [-6.407, 3.531, 16.788], [-3.733, 0.698, 16.788], [-1.058, 3.531, 16.801], [-6.408, 0.701, 16.788], [-1.057, 0.698, 16.799], [-5.071, 4.953, 18.229], [-2.395, 4.952, 18.231], [-7.745, 4.952, 18.232], [-5.071, 2.114, 18.229], [-2.394, 2.114, 18.234], [-7.746, 2.115, 18.233], [-3.733, 3.534, 19.666], [-1.058, 3.533, 19.669], [-6.406, 3.533, 19.663], [-3.732, 0.695, 19.668], [-1.058, 0.695, 19.669], [-6.408, 0.696, 19.662], [-5.071, 4.954, 21.107], [-2.394, 4.953, 21.111], [-7.745, 4.952, 21.103], [-5.07, 2.113, 21.106], [-2.394, 2.114, 21.108], [-7.746, 2.115, 21.107]]}}, {"contact_face": "(100)", "contact_strains_percent": [6.6, 0.5], "area_angstrom2": 68.3, "formula": "Al35Co40Ge79", "electron_barrier_eV": 0.61, "hole_barrier_eV": 0.05, "interface_energy_J_per_m2": 1.39, "rough_electron_barriers_at_the_semiconductors_upper_and_lower_faces_from_the_field_in_its_middle_eV": [0.4, 0.81], "k_mesh": [6, 2, 1], "largest_force_eV_per_angstrom": 0.099, "relaxation_settled": true, "thickest_mixed_layer_angstrom": 0.0, "contact_atoms": 75, "contact_atoms_over_3.6_angstrom_from_the_semiconductors": 43, "structure_from_the_learned_potential": {"lattice_angstrom": [[0.0, 5.676, 0.0], [-12.04, 0.0, 0.0], [-1.997, -0.092, 38.677]], "species": ["Co", "Co", "Co", "Co", "Co", "Co", "Co", "Co", "Al", "Al", "Al", "Al", "Al", "Al", "Al", "Al", "Co", "Co", "Co", "Co", "Co", "Co", "Co", "Co", "Ge", "Ge", "Ge", "Ge", "Ge", "Ge", "Al", "Al", "Ge", "Ge", "Ge", "Ge", "Ge", "Ge", "Ge", "Ge", "Ge", "Ge", "Ge", "Ge", "Ge", "Ge", "Ge", "Ge", "Ge", "Ge", "Ge", "Ge", "Ge", "Ge", "Ge", "Ge", "Ge", "Ge", "Ge", "Ge", "Ge", "Ge", "Ge", "Ge", "Ge", "Ge", "Ge", "Ge", "Ge", "Ge", "Ge", "Ge", "Ge", "Ge", "Ge", "Ge", "Ge", "Ge", "Ge", "Ge", "Ge", "Ge", "Ge", "Ge", "Ge", "Ge", "Ge", "Ge", "Ge", "Ge", "Ge", "Ge", "Ge", "Ge", "Ge", "Ge", "Ge", "Ge", "Ge", "Ge", "Ge", "Ge", "Ge", "Ge", "Al", "Ge", "Co", "Co", "Co", "Co", "Co", "Co", "Co", "Co", "Al", "Al", "Al", "Al", "Al", "Al", "Al", "Al", "Co", "Co", "Co", "Co", "Co", "Co", "Co", "Co", "Al", "Al", "Al", "Al", "Al", "Al", "Al", "Al", "Co", "Co", "Co", "Co", "Co", "Co", "Co", "Co", "Al", "Al", "Al", "Al", "Al", "Al", "Al", "Al"], "cartesian_positions_angstrom": [[-0.627, 0.71, -16.588], [-6.65, 0.711, -16.59], [-9.66, 0.712, -16.589], [-3.643, 0.708, -16.587], [-9.66, 3.552, -16.584], [-3.643, 3.544, -16.582], [-0.627, 3.544, -16.581], [-6.65, 3.552, -16.583], [-11.176, 4.97, -15.226], [-5.157, 2.127, -15.226], [-2.128, 2.121, -15.225], [-8.147, 4.976, -15.226], [-8.161, 2.136, -15.218], [-2.141, 4.961, -15.217], [-11.157, 2.13, -15.193], [-5.138, 4.967, -15.194], [-3.636, 0.742, -13.786], [-9.658, 0.678, -13.787], [-9.655, 3.61, -13.78], [-3.639, 3.485, -13.779], [-6.644, 0.719, -13.782], [-0.626, 0.701, -13.782], [-0.623, 3.532, -13.764], [-6.644, 3.563, -13.765], [-8.232, 2.158, -12.464], [-2.213, 4.939, -12.462], [-5.216, 2.146, -12.403], [-11.234, 4.948, -12.404], [-2.062, 2.129, -12.4], [-8.082, 4.968, -12.4], [-5.067, 4.948, -12.4], [-11.086, 2.148, -12.398], [-4.077, 5.486, -10.067], [-10.1, 1.616, -10.066], [-8.062, 0.154, -10.058], [-2.037, 1.272, -10.058], [-5.916, 1.471, -10.026], [-11.934, 5.626, -10.026], [-2.009, 2.782, -8.071], [-8.029, 4.315, -8.074], [-6.031, 2.872, -8.018], [-0.01, 4.224, -8.02], [-10.024, 2.882, -7.999], [-4.004, 4.214, -8.0], [-2.007, 1.419, -6.02], [-10.033, 1.419, -6.02], [-6.02, 1.419, -6.02], [0.0, 0.0, -6.02], [-8.027, 0.0, -6.02], [-4.013, 0.0, -6.02], [0.0, 4.257, -4.013], [-8.027, 4.257, -4.013], [-4.013, 4.257, -4.013], [-10.033, 2.838, -4.013], [-6.02, 2.838, -4.013], [-2.007, 2.838, -4.013], [-10.033, 1.419, -2.007], [-6.02, 1.419, -2.007], [-2.007, 1.419, -2.007], [-8.027, 0.0, -2.007], [-4.013, 0.0, -2.007], [0.0, 0.0, -2.007], [-8.027, 4.257, 0.0], [-4.013, 4.257, 0.0], [0.0, 4.257, 0.0], [-6.02, 2.838, 0.0], [-2.007, 2.838, 0.0], [-10.033, 2.838, 0.0], [-6.02, 1.419, 2.007], [-2.007, 1.419, 2.007], [-10.033, 1.419, 2.007], [-4.013, 0.0, 2.007], [0.0, 0.0, 2.007], [-8.027, 0.0, 2.007], [-4.013, 4.257, 4.013], [0.0, 4.257, 4.013], [-8.027, 4.257, 4.013], [-2.007, 2.838, 4.013], [-10.033, 2.838, 4.013], [-6.02, 2.838, 4.013], [-2.007, 1.419, 6.02], [-10.033, 1.419, 6.02], [-6.02, 1.419, 6.02], [0.0, 0.0, 6.02], [-8.027, 0.0, 6.02], [-4.013, 0.0, 6.02], [0.013, 4.2, 8.002], [-8.04, 4.22, 8.014], [-2.023, 2.881, 8.001], [-6.011, 2.889, 8.002], [-4.019, 4.317, 8.059], [-10.032, 2.763, 8.095], [-1.927, 1.495, 10.001], [-7.906, 5.591, 10.034], [-0.091, 5.522, 10.048], [-6.057, 1.574, 10.055], [-10.04, 1.253, 10.098], [-4.012, 0.108, 10.083], [-1.048, 4.876, 12.376], [-7.187, 4.885, 12.381], [-1.261, 2.066, 12.384], [-4.13, 4.852, 12.381], [-10.158, 4.82, 12.407], [-7.003, 2.074, 12.416], [-4.172, 2.024, 12.431], [-10.149, 2.068, 12.445], [-2.662, 3.486, 13.726], [-8.537, 3.426, 13.733], [-11.761, 3.414, 13.735], [-2.64, 0.598, 13.739], [-5.609, 3.501, 13.762], [-8.604, 0.634, 13.755], [-5.63, 0.592, 13.76], [-11.694, 0.634, 13.756], [-10.153, 4.867, 15.155], [-4.13, 2.04, 15.188], [-10.15, 2.041, 15.18], [-1.135, 4.877, 15.195], [-1.153, 2.031, 15.199], [-7.136, 4.881, 15.207], [-7.116, 2.034, 15.21], [-4.126, 4.886, 15.217], [-11.66, 3.453, 16.541], [-8.648, 3.455, 16.545], [-8.65, 0.618, 16.555], [-11.657, 0.618, 16.55], [-2.631, 3.458, 16.563], [-5.63, 3.46, 16.568], [-2.629, 0.62, 16.567], [-5.632, 0.62, 16.57], [-7.147, 4.877, 17.947], [-4.131, 4.877, 17.957], [-1.118, 4.876, 17.943], [-10.155, 4.875, 17.93], [-7.146, 2.039, 17.947], [-4.132, 2.039, 17.95], [-1.119, 2.038, 17.944], [-10.154, 2.038, 17.936], [-5.639, 3.457, 19.329], [-2.624, 3.456, 19.329], [-11.655, 3.456, 19.322], [-8.651, 3.457, 19.323], [-5.639, 0.618, 19.329], [-2.624, 0.619, 19.328], [-11.655, 0.619, 19.322], [-8.651, 0.618, 19.322], [-7.144, 4.876, 20.71], [-4.132, 4.875, 20.71], [-1.121, 4.876, 20.703], [-10.154, 4.878, 20.701], [-7.146, 2.038, 20.704], [-4.133, 2.037, 20.706], [-1.119, 2.038, 20.71], [-10.153, 2.039, 20.704]]}, "structure_relaxed_in_r2scan": {"lattice_angstrom": [[0.0, 5.676, 0.0], [-12.04, 0.0, 0.0], [-2.02, -0.098, 38.577]], "species": ["Co", "Co", "Co", "Co", "Co", "Co", "Co", "Co", "Al", "Al", "Al", "Al", "Al", "Al", "Al", "Al", "Co", "Co", "Co", "Co", "Co", "Co", "Co", "Co", "Ge", "Ge", "Ge", "Ge", "Ge", "Ge", "Al", "Al", "Ge", "Ge", "Ge", "Ge", "Ge", "Ge", "Ge", "Ge", "Ge", "Ge", "Ge", "Ge", "Ge", "Ge", "Ge", "Ge", "Ge", "Ge", "Ge", "Ge", "Ge", "Ge", "Ge", "Ge", "Ge", "Ge", "Ge", "Ge", "Ge", "Ge", "Ge", "Ge", "Ge", "Ge", "Ge", "Ge", "Ge", "Ge", "Ge", "Ge", "Ge", "Ge", "Ge", "Ge", "Ge", "Ge", "Ge", "Ge", "Ge", "Ge", "Ge", "Ge", "Ge", "Ge", "Ge", "Ge", "Ge", "Ge", "Ge", "Ge", "Ge", "Ge", "Ge", "Ge", "Ge", "Ge", "Ge", "Ge", "Ge", "Ge", "Ge", "Ge", "Al", "Ge", "Co", "Co", "Co", "Co", "Co", "Co", "Co", "Co", "Al", "Al", "Al", "Al", "Al", "Al", "Al", "Al", "Co", "Co", "Co", "Co", "Co", "Co", "Co", "Co", "Al", "Al", "Al", "Al", "Al", "Al", "Al", "Al", "Co", "Co", "Co", "Co", "Co", "Co", "Co", "Co", "Al", "Al", "Al", "Al", "Al", "Al", "Al", "Al"], "cartesian_positions_angstrom": [[-0.598, 0.708, -16.55], [-6.625, 0.715, -16.553], [-9.625, 0.716, -16.551], [-3.611, 0.707, -16.548], [-9.625, 3.556, -16.548], [-3.612, 3.543, -16.544], [-0.598, 3.545, -16.547], [-6.626, 3.554, -16.55], [-11.147, 4.97, -15.186], [-5.131, 2.128, -15.186], [-2.096, 2.118, -15.187], [-8.116, 4.982, -15.189], [-8.134, 2.145, -15.154], [-2.114, 4.954, -15.151], [-11.114, 2.132, -15.156], [-5.098, 4.967, -15.156], [-3.609, 0.75, -13.76], [-9.627, 0.673, -13.76], [-9.63, 3.651, -13.738], [-3.615, 3.447, -13.737], [-6.61, 0.718, -13.773], [-0.588, 0.705, -13.773], [-0.584, 3.507, -13.755], [-6.609, 3.592, -13.755], [-8.18, 2.209, -12.357], [-2.16, 4.888, -12.357], [-5.22, 2.144, -12.39], [-11.237, 4.955, -12.39], [-2.041, 2.104, -12.388], [-8.061, 4.996, -12.386], [-5.03, 4.938, -12.377], [-11.048, 2.161, -12.377], [-4.155, 5.515, -10.04], [-10.176, 1.583, -10.04], [-8.097, 0.169, -10.029], [-2.076, 1.254, -10.03], [-5.965, 1.504, -9.996], [-11.984, 5.594, -9.996], [-2.043, 2.785, -8.063], [-8.063, 4.31, -8.063], [-6.062, 2.894, -7.995], [-0.043, 4.202, -7.996], [-10.05, 2.871, -7.991], [-4.029, 4.225, -7.992], [-2.007, 1.419, -6.02], [-10.033, 1.419, -6.02], [-6.02, 1.419, -6.02], [0.0, 0.0, -6.02], [-8.027, 0.0, -6.02], [-4.013, 0.0, -6.02], [0.0, 4.257, -4.013], [-8.027, 4.257, -4.013], [-4.013, 4.257, -4.013], [-10.033, 2.838, -4.013], [-6.02, 2.838, -4.013], [-2.007, 2.838, -4.013], [-10.033, 1.419, -2.007], [-6.02, 1.419, -2.007], [-2.007, 1.419, -2.007], [-8.027, 0.0, -2.007], [-4.013, 0.0, -2.007], [0.0, 0.0, -2.007], [-8.027, 4.257, 0.0], [-4.013, 4.257, 0.0], [0.0, 4.257, 0.0], [-6.02, 2.838, 0.0], [-2.007, 2.838, 0.0], [-10.033, 2.838, 0.0], [-6.02, 1.419, 2.007], [-2.007, 1.419, 2.007], [-10.033, 1.419, 2.007], [-4.013, 0.0, 2.007], [0.0, 0.0, 2.007], [-8.027, 0.0, 2.007], [-4.013, 4.257, 4.013], [0.0, 4.257, 4.013], [-8.027, 4.257, 4.013], [-2.007, 2.838, 4.013], [-10.033, 2.838, 4.013], [-6.02, 2.838, 4.013], [-2.007, 1.419, 6.02], [-10.033, 1.419, 6.02], [-6.02, 1.419, 6.02], [0.0, 0.0, 6.02], [-8.027, 0.0, 6.02], [-4.013, 0.0, 6.02], [0.004, 4.206, 7.994], [-8.077, 4.212, 7.996], [-2.038, 2.893, 8.007], [-6.038, 2.896, 8.006], [-4.04, 4.332, 8.058], [-10.056, 2.762, 8.078], [-1.917, 1.493, 9.993], [-7.995, 5.542, 10.028], [-0.1, 5.518, 10.035], [-6.184, 1.526, 10.012], [-10.079, 1.287, 10.096], [-4.055, 0.146, 10.07], [-1.041, 4.867, 12.36], [-7.177, 4.874, 12.358], [-1.281, 2.046, 12.376], [-4.118, 4.877, 12.361], [-10.147, 4.764, 12.382], [-6.945, 2.047, 12.388], [-4.139, 2.011, 12.488], [-10.138, 2.051, 12.465], [-2.689, 3.497, 13.711], [-8.433, 3.373, 13.677], [-11.833, 3.364, 13.688], [-2.644, 0.573, 13.734], [-5.561, 3.512, 13.727], [-8.516, 0.648, 13.714], [-5.603, 0.567, 13.75], [-11.751, 0.645, 13.724], [-10.139, 4.864, 15.093], [-4.121, 2.029, 15.196], [-10.138, 2.03, 15.124], [-1.125, 4.868, 15.178], [-1.164, 2.017, 15.187], [-7.125, 4.87, 15.186], [-7.084, 2.02, 15.192], [-4.117, 4.88, 15.212], [-11.646, 3.443, 16.491], [-8.642, 3.444, 16.495], [-8.646, 0.613, 16.508], [-11.642, 0.612, 16.506], [-2.623, 3.454, 16.54], [-5.621, 3.456, 16.542], [-2.622, 0.609, 16.546], [-5.623, 0.609, 16.547], [-7.149, 4.869, 17.906], [-4.123, 4.87, 17.93], [-1.099, 4.869, 17.902], [-10.146, 4.867, 17.873], [-7.145, 2.032, 17.906], [-4.124, 2.033, 17.923], [-1.102, 2.032, 17.904], [-10.145, 2.032, 17.883], [-5.637, 3.452, 19.284], [-2.61, 3.451, 19.283], [-11.642, 3.452, 19.269], [-8.648, 3.452, 19.269], [-5.637, 0.612, 19.284], [-2.611, 0.613, 19.283], [-11.642, 0.615, 19.271], [-8.648, 0.614, 19.271], [-7.141, 4.871, 20.661], [-4.124, 4.868, 20.667], [-1.11, 4.871, 20.655], [-10.145, 4.874, 20.646], [-7.142, 2.033, 20.655], [-4.124, 2.03, 20.658], [-1.109, 2.034, 20.66], [-10.145, 2.036, 20.655]]}}], "notes_on_the_results": {"notes": ["at hole barriers under 0.02 eV the Fermi level is inside r²SCAN's own valence band, whose holes may hold the barrier up", "the search could add or remove atoms at the chemical potentials given, as if from a reservoir, and the interface energy includes what that gained; had the two crystals been their only source, with pure elements left over, the same cells would give 1.60 J/m², or less if those elements reacted in turn"]}, "run_times": ["structure search with the learned potential PET-MAD, 4 runs (108 to 163 atoms): 527 to 703 s each on 16 vCPUs (AMD EPYC, Intel Xeon).", "r²SCAN relaxation in our DFT code, 4 runs (108 to 163 atoms): 91 to 232 s each on 16 vCPUs (AMD EPYC).", "r²SCAN single point in our DFT code (108 atoms): 578 s on 16 vCPUs (AMD EPYC).", "r²SCAN single point in our DFT code, 3 runs (109 to 163 atoms): 186 to 310 s each on 16 vCPUs (AMD EPYC)."]}